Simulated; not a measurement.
{"formula": "BaSr5As4", "space_group": "C2/m", "property": "Bader charges", "method": {"name": "r²SCAN+rVV10, with Bader's analysis of the density", "program": "our DFT code", "known_error": "In our tests on over 100 crystals, our DFT code's and VASP's mean charges of an element differed by 0.01 e in the median, and by about 0.3 e at most, in perchlorates, where our DFT code's match a calculation with all the electrons."}, "notes": ["Sites are numbered by element in the order of the structure's list, and are given only where an element's atoms differ by 0.05 e or more.", "A Bader charge is not an oxidation state: in a salt it's usually smaller, and in an alloy it also counts how the atoms share the space.", "Our own script averages the atoms' charges, and gives any maximum of the density on a bond between two like atoms of a non-metal or metalloid to those atoms."], "caution": "The crystal's structure or ground state is in some doubt; see the notes after the results.", "structure": {"cell": {"a": 16.491, "b": 5.185, "c": 7.784, "beta": 90.04}, "sites": [["Ba", "2a", 0, 0, 0], ["Sr", "2c", 0, 0, 0.5], ["Sr", "4i", 0.3397, 0, -0.0129], ["Sr", "4i", 0.3404, 0, 0.5194], ["As", "4i", 0.1896, 0, 0.2497], ["As", "4i", 0.4771, 0, 0.256]], "relaxed_in": "r²SCAN+rVV10", "starting_structure": "a calculated one from the Alexandria database"}, "values": {"mean_charges_e": {"Ba": 1.23, "Sr": 1.37, "As": -2.02}, "charges_of_unlike_sites_e": {"As1": -2.08, "As2": -1.97}, "mean_basin_volumes_Å3": {"Ba": 29.1, "Sr": 22.2, "As": 48.2}}, "ground_state": {"method": "r²SCAN+rVV10", "program": "our DFT code", "energy_above_hull_meV_per_atom": 74, "magnetic_order": "none"}, "notes_on_the_results": {"notes": ["The remaining notes are on the crystal's structure and ground state.", "In r²SCAN+rVV10, a gap as narrow as this crystal's is often half the real one, or less."]}, "run_times": {"this_property": ["Our DFT code, r²SCAN+rVV10 single point with Bader charges (10 atoms, 128 k-points): 14 s on 16 vCPUs (AMD EPYC)."]}}